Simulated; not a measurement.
{"property": "binding energies and charge levels of a defect pair", "host": "germanium", "formula": "Ge", "space_group": "Fd-3m", "defect": "In on a site of Ge next to P on a site of Ge", "symbol": "In_Ge–P_Ge", "method": "The defects' values and the gaps are calculated by DFT, and not measured. The main ones are the hybrid HSE06's, with r²SCAN's beside them where those were obtained. The program is the DFT code, a plane-wave PAW code, at 420 eV, with one mean-value k-point in each supercell. In every functional the cell is held at r²SCAN's lattice, and the host's sites and the distances between them are r²SCAN's. At each charge r²SCAN relaxed many starts in the small cell (sites, bonds made or broken, spins and random moves), and the best of those in the main cell. HSE06 then relaxed the best few at the charges that might be stable, with further starts where a carrier might settle on one atom. In the main cell the lowest states' energies add r²SCAN's change from that k-point to a 2×2×2 mesh. Charged cells have Kumagai and Oba's correction (Phys. Rev. B 89, 195205), by our own code, with the static permittivity. Band edges are the perfect crystal's in the same functional, a hybrid's from a coarse mesh plus r²SCAN's change to a fine one, and they aren't shifted to the measured gap. As a check of the size, r²SCAN's lowest structures were relaxed again in the large cell. There is no spin–orbit coupling, dispersion term or vibrational energy. Each run's spin is collinear and fixed. Open shells with no net spin were tried only on dangling bonds in a covalent crystal, or where some moments had turned over by themselves. Holes on separate anions were mostly tried only with parallel spins, so their net spin is undecided.", "known_error": "Against 60 measured levels of pairs, most of them in Si and none a deep one in an oxide, this method's HSE06 missed by 0.09 eV on average and by at most 0.42, so close levels or spins may be in the wrong order, and 14 of the 60 came out metastable or at or beyond a band's edge. Against 18 measured binding energies HSE06 missed by 0.21 eV on average and by at most 0.74, nearly always binding too strongly. Other functionals' values weren't checked against measurements. Levels in wide-gap oxides and nitrides are probably less sure, since they move with the share of exact exchange. The large cell moved about 95% of r²SCAN's levels and bindings by 0.09 eV or less, though it tends to move a layered host's further. Searching 61 defects again, with three times the random moves, found a lower state in HSE06 for 5 of them, by 0.2 to 0.5 eV, and at 7 of 183 stable charges.", "definitions": "The two parts are nearest neighbours of their kinds of site, and an interstitial lies beside its partner or on an atom beside it. A binding energy is the separate parts' energy less the pair's, so it's positive where they attract. At a fixed charge the parts share it in the cheapest way that their counted states allow, which may leave a hole (h⁺) or an electron (e⁻) to the crystal. At a given Fermi level each has its own stable charge, and electrons come and go at that level. A neutral defect is the lowest of its neutral state and its charged ones with their carriers given to the crystal, at the band's edge or self-trapped. Each charge has the lowest sites, shape and spin that were found for it, so a level may join states on unlike sites. Levels are thermodynamic. Stable charges, structures and unlabelled values are HSE06's. A level at or just beyond an edge is of a localised state, and may lie inside the real gap, above all where HSE06's is too narrow. Another functional's values are for the same charges, from its own valence band, and may lie outside its own gap. They're left out where no such state was obtained in it, or its lowest isn't counted. A state isn't counted if a carrier has over 30% of its weight spread on the far half of the atoms, so shallow, hydrogen-like levels are missing, and such a donor or acceptor shows as charged across the gap. Nor is one in which the host breaks down at an extreme charge, by joining its anions with more holes than the parts bring or by further atoms leaving their sites, though most that have a milder charge's shape do count, as do most pairs with v_O at +2. Such states weren't searched in full. A state's energy is its cell's less the perfect cell's, with its electrons exchanged at the valence band's top and no reservoir for its atoms. Its nearest atoms are in Å from its middle. An atom's moment is the spin in its share of the cell, which can be a neighbour's dangling bond's. A small v is a vacancy.", "notes_with_values_in_HSE06_unless_they_name_another_method": [], "band_gap_eV": {"HSE06": 0.75, "r2SCAN": 0.35}, "binding_energies": {"at_fixed_charge": [{"reaction": "In_Ge(-1) + P_Ge(+1) → In_Ge–P_Ge(0)", "binding_eV": {"HSE06": 0.7, "r2SCAN": 0.69, "r2SCAN_in_the_large_cell": 0.68}}], "by_fermi_level_in_HSE06": [{"fermi_level": "the valence band's top", "reaction": "In_Ge(-1) + P_Ge(+1) → In_Ge–P_Ge(0)", "binding_eV": {"HSE06": 0.7}}, {"fermi_level": "mid-gap", "reaction": "In_Ge(-1) + P_Ge(+1) → In_Ge–P_Ge(0)", "binding_eV": {"HSE06": 0.7}}, {"fermi_level": "the conduction band's bottom", "reaction": "In_Ge(-1) + P_Ge(+1) → In_Ge–P_Ge(0)", "binding_eV": {"HSE06": 0.7}}], "between_neutral_defects_in_HSE06": {"binding_eV": {"HSE06": 1.45}, "with_their_carriers_in_the_crystal": ["In_Ge(-1)", "P_Ge(+1)"]}, "further_apart_in_r2SCAN": {"charge": 0, "about": "Some pairings beyond nearest neighbours, on the nearest pair's kinds of site, each relaxed once at its spin, with no search. A negative energy means that it's bound more strongly.", "pairings": [{"sites_apart_Å": 4.01, "energy_above_the_nearest_pair_eV": {"r2SCAN": 0.43}}, {"sites_apart_Å": 4.71, "energy_above_the_nearest_pair_eV": {"r2SCAN": 0.53}}, {"sites_apart_Å": 5.68, "energy_above_the_nearest_pair_eV": {"r2SCAN": 0.53}}]}}, "stable_charges_in_HSE06": [0], "charge_transition_levels": [], "parts_alone": {"In_Ge": {"stable_charges_in_HSE06": [-1], "charge_transition_levels": []}, "P_Ge": {"stable_charges_in_HSE06": [1], "charge_transition_levels": []}}, "states": [{"method": "HSE06, with r²SCAN's change to the finer mesh in its energy", "charge": 0, "stable_for_fermi_levels_eV": [0.0, 0.75], "net_spin_μB": 0, "structure": "One In lies on a 4-fold site of Ge, with 1 P at 2.57 Å and 3 Ge at 2.57 Å. One P lies on a 4-fold site of Ge, with 3 Ge at 2.39 Å and 1 In at 2.57 Å. Those two atoms are 2.57 Å apart.", "energy_eV": {"HSE06": 2234.142}, "of_which_Kumagai_Oba_correction_eV": 0, "nearest_atoms": ["In 0.74 0.74 0.74", "P -0.74 -0.74 -0.74", "Ge 0.72 -2.08 -2.08", "Ge -2.08 0.72 -2.08", "Ge -2.08 -2.08 0.72", "Ge 2.23 -0.73 2.23", "Ge -0.73 2.23 2.23", "Ge 2.23 2.23 -0.73"]}], "search": {"charges_tried": [-2, -1, 0, 1, 2], "r2SCAN_relaxations_in_the_small_cell": 192, "r2SCAN_relaxations_in_the_main_cell": 12, "HSE06_relaxations": 1}, "host_crystal": {"lattice": "relaxed in r²SCAN", "primitive_cell_Å": ["0.0000 2.8377 -2.8377", "-2.8373 -2.8377 0.0000", "0.0000 2.8377 2.8377"], "atoms_Å": ["Ge -2.1280 0.7094 -2.1283", "Ge -0.7093 2.1283 2.1283"], "static_permittivity_in_r2SCAN_xx_yy_zz": [17.6, 17.6, 17.6], "supercells": {"small": {"atoms": 64, "nearest_image_Å": 11.3}, "main": {"atoms": 216, "nearest_image_Å": 17.0, "matrix": [[3, 6, 3], [3, 0, 3], [3, 0, -3]], "k_point": [0.23, -0.23, -0.25]}, "large": {"atoms": 440, "nearest_image_Å": 23.7}}}, "run_times": ["search of many r²SCAN relaxations, four at a time, in the small cell, 9 runs (64 atoms): 621 to 2,868 s each on 16 vCPUs (AMD EPYC).", "r²SCAN relaxation, in the main cell: 79 s on 32 vCPUs (AMD EPYC).", "r²SCAN relaxation, in the main cell, 15 runs: 6 to 12 s each on one H100.", "HSE06 band edges, in the primitive cell (2 atoms): 10 s on 32 vCPUs (AMD EPYC).", "r²SCAN band edges, in the primitive cell, 2 runs (2 atoms): 6 to 20 s each on 32 vCPUs (AMD EPYC).", "HSE06 relaxation, in the main cell, 2 runs: 16 to 18 s each on one H100.", "r²SCAN single point, in the main cell on 2×2×2 k-points: 239 s on 32 vCPUs (AMD EPYC).", "r²SCAN single point, in the main cell on 2×2×2 k-points, 9 runs: 11 to 20 s each on one H100.", "r²SCAN single point, in the main cell: 5 s on one H100.", "r²SCAN relaxation, in the large cell, 2 runs: 14 to 16 s each on one H100."]}